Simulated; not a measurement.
{"formula": "Cu2SiS3", "space_group": "Fdd2", "property": "band gap under pressure", "method": {"name": "r²SCAN, from cells of slightly less and more volume with the shape and atoms relaxed, at 0 K", "program": "dft", "known_error": "In our tests of r²SCAN on nine mostly stiff crystals without moments, the gap's dE/d ln V was on average 1.0 eV from the measured one and its dE/dP 7 meV per GPa, though a soft crystal's error per GPa can be many times that."}, "notes": ["The remaining notes are on the crystal's structure and ground state.", "r²SCAN puts Cu's and Ag's filled d levels too high, so such a compound's gap is typically 0.6 to 1.1 eV too narrow, and can close."], "values": {"gap_slope_with_pressure_meV_per_GPa": 58.6, "gap_slope_with_log_volume_eV": -5.17, "least_direct_gap_slope_with_log_volume_eV": -5.17, "hydrostatic_bulk_modulus_GPa": 88.3}, "structure": {"cell": {"a": 7.361, "b": 22.199, "c": 10.246}, "sites": [["Cu", "8a", 0, 0, 0], ["Cu", "8a", 0, 0, 0.4956], ["Cu", "16b", 0.0045, 0.1707, 0.4965], ["Si", "16b", 0.0182, 0.3338, 0.4975], ["S", "16b", 0.0034, 0.2429, 0.8784], ["S", "16b", 0.0082, 0.0852, 0.3734], ["S", "16b", 0.0122, 0.4145, 0.368]], "relaxed_in": "r²SCAN", "starting_structure": "a calculated one from the Alexandria database"}, "ground_state": {"method": "r²SCAN", "program": "dft", "energy_above_hull_meV_per_atom": 10, "band_gap_eV": 1.32, "magnetic_order": "none"}, "notes_on_the_results": {"notes": ["With 2% less and more volume (steps of 0.02 in ln V), and the shape and atoms relaxed, the pressure changes by +1.86 and −1.67 GPa, which is a bulk modulus of 88.3 GPa. Each 1% of volume changes a by 0.36%, b by 0.33% and c by 0.31%.", "The r²SCAN gap changes by +105 meV when squeezed and by −101 meV when stretched, so dE/d ln V is −5.17 eV and dE/dP is 58.6 meV per GPa.", "The gap stays direct, so the least direct gap has nearly the same slope."]}, "run_times": {"this_property": ["r²SCAN relaxation in a fixed cell, 6 runs (24 atoms, 96 k-points): from 16 s (3 steps) to 81 s (4 steps) on 16 vCPUs, summing to 3.5 min.", "r²SCAN single point with band energies, 3 runs (24 atoms, 24 k-points, bands at 22 k-points): 7 to 9 s each on 16 vCPUs (AMD EPYC), summing to 23 s.", "Together these used 62 vCPU-minutes."]}}